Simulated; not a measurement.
{"formula": "Al2(HPO3)3", "space_group": "P6_3/m", "property": "lattice thermal conductivity", "of": {"temperature_K": 300}, "method": {"name": "the phonons' Boltzmann equation with three-phonon, four-phonon and isotope scattering, and wave-like tunnelling between branches, on forces from r²SCAN", "program": "The DFT code, phono3py 4.13 and FourPhonon 1.3, with our own scripts for the force constants", "known_error": "In our test of r²SCAN near 300 K on 44 crystals that are bonded in three dimensions, it lay typically 13% above single crystals' measured values and 50% above polycrystals', and one in ten was off by a factor of 2. None of those was a metal or a magnet, or held hydrogen."}, "notes": ["The conductivity is a mean over directions, for the perfect lattice as it is at 0 K, whether or not that survives to this temperature.", "The force constants were fitted to the forces in 44 randomly displaced supercells, with Born charges found by perturbation theory with r²SCAN.", "The strongest bonds set the cubic forces' share, which says little of a loosely held atom.", "The carriers' medians are weighted by the heat that each mode carries, and that of the free path needn't be the product of the other two. These medians follow whichever modes still carry the heat, so more scattering can raise them.", "The carriers' speed along a direction is only its part that way, and the figures that name no direction are of the mean.", "Branches are counted from the lowest at each wavevector.", "The phonons' mesh has 175 wavevectors, and a listed mode's share of the heat is that of all its equivalent wavevectors together. The modes nearest Γ also stand for the longer waves that the mesh misses, so their shares, and those of the lowest frequencies, depend on the mesh. The four-phonon rates are sampled at random, so the lifetime and share of a mode that is scattered mostly that way can be far off.", "Tunnelling between branches is in the conductivity, and is left out of the shares of the heat and of the medians.", "Hydrogen's zero-point motion is large, and its effect on the force constants is left out. In our test, r²SCAN gave LiH 1.5 times its measured conductivity, and NaH 3 times a pressed pellet's.", "An element's sites are numbered in the order in which the structure lists them.", "Wavevectors q are in the reciprocal axes of the conventional cell.", "The remaining notes are on the crystal's structure and ground state.", "The gap in r²SCAN is typically 20 to 30% too narrow, by our tests."], "values": {"conductivity_W_per_m_K": 6.1, "conductivity_by_axis_W_per_m_K": {"a": 2.8, "b": 2.8, "c": 13}, "isotopically_pure_conductivity_W_per_m_K": 6.2, "conductivity_in_100_nm_grains_W_per_m_K": 4.0, "conductivity_by_axis_within_one_100_nm_grain_W_per_m_K": {"a": 1.8, "b": 1.8, "c": 8.5}, "frequency_below_which_heat_is_carried_in_100_nm_grains_cm-1": {"50%": 72, "90%": 207}, "percent_of_heat_by_the_lowest_three_branches_in_100_nm_grains": 69, "lattice_thermal_diffusivity_mm2_per_s": 3.0, "isochoric_heat_capacity_MJ_per_m3_K": 2.01, "heat_carriers": {"median_free_path_nm": 46, "median_speed_km_per_s": 3.5, "median_lifetime_ps": 10, "percent_of_heat_capacity_that_carries_half_the_heat": 0.8}, "heat_carriers_along_the_best_direction": {"median_speed_km_per_s": 3.5, "median_lifetime_ps": 9.9, "percent_of_heat_capacity_that_carries_half_the_heat": 0.74}, "heat_carriers_along_the_worst_direction": {"median_speed_km_per_s": 2.1, "median_lifetime_ps": 19, "percent_of_heat_capacity_that_carries_half_the_heat": 0.29}, "frequency_below_which_heat_is_carried_cm-1": {"50%": 63, "90%": 175}, "percent_of_heat_by_frequency_cm-1": {"0 to 25": 3, "25 to 50": 28, "50 to 75": 35, "75 to 100": 12, "100 to 125": 6, "125 to 150": 3, "150 to 175": 3, "175 to 200": 3, "200 to 225": 2, "over 225": 5}, "percent_of_heat_by_branch": {"1": 25, "2": 24, "3": 30, "4": 2, "5": 3, "6": 2, "7 to 102": 15}, "modes_that_carry_the_most_heat": [{"branch": 3, "at": "q = (1/5, 0, 1/7)", "equivalent_wavevectors": 12, "frequency_cm-1": 72, "speed_km_per_s": 7.4, "lifetime_ps": 10, "percent_of_heat": 11.6}, {"branch": 3, "at": "q = (0, 0, 1/7)", "equivalent_wavevectors": 2, "frequency_cm-1": 60, "speed_km_per_s": 8.8, "lifetime_ps": 34, "percent_of_heat": 7.5}, {"branch": 2, "at": "q = (1/5, 0, 1/7)", "equivalent_wavevectors": 12, "frequency_cm-1": 43, "speed_km_per_s": 3.4, "lifetime_ps": 28, "percent_of_heat": 6.8}, {"branch": 1, "at": "q = (1/5, 0, 1/7)", "equivalent_wavevectors": 12, "frequency_cm-1": 33, "speed_km_per_s": 3.2, "lifetime_ps": 24, "percent_of_heat": 5.4}, {"branch": 3, "at": "q = (1/5, 0, 0)", "equivalent_wavevectors": 6, "frequency_cm-1": 41, "speed_km_per_s": 3.8, "lifetime_ps": 25, "percent_of_heat": 4.7}, {"branch": 2, "at": "q = (1/5, 0, 0)", "equivalent_wavevectors": 6, "frequency_cm-1": 36, "speed_km_per_s": 3.5, "lifetime_ps": 21, "percent_of_heat": 3.4}, {"branch": 1, "at": "q = (1/5, 0, 0)", "equivalent_wavevectors": 6, "frequency_cm-1": 22, "speed_km_per_s": 2.1, "lifetime_ps": 47, "percent_of_heat": 2.9}, {"branch": 3, "at": "q = (1/5, 1/5, 1/7)", "equivalent_wavevectors": 12, "frequency_cm-1": 88, "speed_km_per_s": 5.7, "lifetime_ps": 5.4, "percent_of_heat": 2.9}], "heat_capacity_weighted_anharmonic_linewidth_percent_of_frequency": 1.8, "cubic_forces_at_classical_thermal_displacements_percent_of_harmonic": 13, "four_phonon_percent_of_heat_carrying_phonons_scattering": 16, "tunnelling_percent_of_conductivity": 6}, "structure": {"cell": {"a": 7.878, "c": 7.105}, "sites": [["Al", "4f", "1/3", "2/3", 0.0555], ["H", "6h", 0.0152, 0.1764, 0.25], ["P", "6h", 0.3612, 0.0495, 0.25], ["O", "6h", 0.1367, 0.5175, 0.25], ["O", "12i", 0.1654, 0.7217, 0.571]], "relaxed_in": "r²SCAN", "starting_structure": "a measured one from the Crystallography Open Database"}, "ground_state": {"method": "r²SCAN", "program": "dft", "energy_above_hull_meV_per_atom": 0, "magnetic_order": "none"}, "notes_on_the_results": {"notes": ["The conductivity would be 28% higher without four-phonon scattering, and 1% lower in the relaxation-time approximation.", "Our own correction for the longest sound waves, which phono3py's mesh samples poorly, gives 16% of the conductivity.", "The grains' walls are taken to scatter every phonon. The conductivity in grains includes 0.37 W/(m K) of tunnelling, which was calculated again with the walls' scattering added to the modes' widths. The values by axis within one grain include tunnelling.", "Tunnelling isn't calculated again for the mean values without four-phonon scattering and with one isotope of each element, but is held at 0.37 W/(m K).", "By the fitted force constants, the lowest optical mode at Γ is 106 cm⁻¹, with 77% of its kinetic energy on O (68% on O2) and 13% on Al; and the lowest mode of the waves that double the cell, at M, is 42 cm⁻¹, moving the atoms mostly perpendicular to c, with 51% of its kinetic energy on O (34% on O2 and 17% on O1), 28% on P and 20% on Al. A mode can be low because its atoms are heavy, so these shares needn't show which atom is held most loosely.", "A separate calculation of its harmonic spectrum, by frozen waves, found no imaginary mode at its own wavevectors."]}, "run_times": {"this_property": ["Drawing of randomly displaced supercells: 3 s on 4 vCPUs (AMD EPYC).", "r²SCAN single point, 46 runs: from 8 s (102 atoms, 4 k-points) to 40 s (170 atoms, 2×2×2 k-mesh) on 16 vCPUs (AMD EPYC), summing to 12 min.", "r²SCAN single point, 2 runs (102 atoms, 2 k-points): 17 s each on 4 vCPUs (AMD EPYC).", "r²SCAN DFPT permittivity and Born charges with their ground state (34 atoms, 36 k-points, further k-points of its own for the field's response): 14 s on 16 vCPUs (AMD EPYC).", "phono3py and FourPhonon, phonon Boltzmann transport with three-phonon scattering and randomly sampled four-phonon processes, after a fit of force constants to given forces (34 atoms, 175 three-phonon q-points): 3.6 min on 16 vCPUs (AMD EPYC).", "Together these used 4.4 vCPU-hours."]}}